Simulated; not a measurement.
{"property": "capture of carriers at a defect's level", "host": "wurtzite ZnO", "formula": "ZnO", "space_group": "P6_3mc", "defect": "Si on a site of Zn next to a vacancy of O", "symbol": "Si_Zn–v_O", "level": "(+3/+2)", "series": ["Capture at the levels of Si_Zn–v_O in wurtzite ZnO", "Capture at the (+3/+2) level of Si_Zn in wurtzite ZnO, alone and with a neighbouring defect", "Capture at the (+3/+2) level of v_O in wurtzite ZnO, alone and with a neighbouring defect"], "method": "Every value is calculated by DFT, and not measured, in our plane-wave PAW DFT code. Each is under its method's name: the screened hybrid HSE06; DD-r²SCAN, which is r²SCAN with a share of 1/ε∞ = 0.229 of unscreened exact exchange; the middle-range hybrid HISS; or plain r²SCAN, whose gap is too narrow. The cell has 140 sites, on r²SCAN's lattice, with one mean-value k-point and smooth cutoffs centred on 510 eV (HSE06 and HISS) and 540 eV (DD-r²SCAN and r²SCAN). Each charge's start came from a search of many sites, shapes and spins in r²SCAN and HSE06, on an earlier build. HSE06 relaxed those starts. To find two states that a downhill path joins, one charge's structure is then given the other charge and relaxed. Each method relaxed both states at those spins, and followed each along the line through the minima, with closed shells kept unpolarised. Lower electronic states were searched for at both minima's structures, and not at the other points. The points take a looser SCF tolerance than the default, which moved a test's energy by under 0.2 meV. Where the carrier leaves its orbital on the defect, the difference of the two curves is extended as a straight line. Levels have Kumagai and Oba's correction (Phys. Rev. B 89, 195205), and count from that method's own band edges. The ions beyond the cell are added, as a second vibration that a point charge displaces, to the relaxation energies, Huang–Rhys factors, light, barriers and cross-sections. Cross-sections follow Alkauskas, Yan and Van de Walle (Phys. Rev. B 90, 075202), on each method's anharmonic curves. All take HSE06's electron–phonon coupling with the bands within 26 meV of the edge, uncorrected for the cell's charge, and a point charge's Sommerfeld factor at HSE06's harmonic mean mass. That analysis is by our own code. There is no spin–orbit coupling, dispersion term, vibrational entropy or narrowing of the gap by vibrations.", "lab_check": {"result": "This kind missed most of the marks that were set before it was compared with measurements. Only its levels passed. The figures are HSE06's, mostly for Si, Ge and GaN, and no gate oxide or silicon nitride was checked.", "levels": "Passed in HSE06 and DD-r²SCAN, and missed in the other two. 55 of 57 were found, and missed by 0.13 eV on average (10% of the gap), and by up to 0.67. DD-r²SCAN's missed by 0.13, HISS's by 0.18 and r²SCAN's by 0.28. Differences within a host missed by 0.14 eV, which is 90% of their mean size, though those over 0.2 eV had the right sign in 93% of pairs. The only three in oxides (Ga₂O₃ and ZnO) were all about 0.4 eV too shallow (34 to 71% of their depth). HSE06's gaps of GaN and AlN are 8% too narrow, and the other hybrids' 5 to 16% too wide. Oxides' gaps may be further off.", "relaxation_energies": "Missed. 20 were too large by 0.17 eV on average (53% of the measured mean), as an offset and not a factor, and the other hybrids' were larger still. In GaN about 0.07 eV of that comes from how the measured ones are defined. Changes within a host were good to 28%, and those over 0.1 eV had the right sign in 96% of pairs. Ten phonon energies were 37% too low, largely as they leave out the ions beyond the cell.", "light": "Missed. All 16 energies were too low, by 0.45 eV on average (17%; DD-r²SCAN's missed by 12% and HISS's by 11%) and by up to 1.3 in ZnO, though changes over 0.2 eV within a host all had the right sign. Ten widths in GaN were within 11% on average, but their order was unreliable.", "cross_sections": "Missed badly. 30 of 44 got a value. The 16 that release under three times their relaxation energy were off by a median factor of 10, and by up to 10⁵. The other 14 were off by a median factor of about 6,000, and by up to 10¹⁰ or more, nearly all too low, as were all 7 at attractive centres.", "barriers": "Missed. The cross-sections' own had a value for only 11, which missed by 0.02 eV on average, or as much as their size. Of the 16 classical barriers on the curves, 8 were under 0.1 eV, and the rest were 0.12 to 2.3 eV. So a high barrier or a small cross-section here doesn't show that the real capture is slow."}, "known_error": "A random sample, of 69 levels of 25 defects, was repeated in HSE06 in a cell about twice as large, at one k-point. In gaps over 2 eV the levels moved by 0.3% of the gap on average, the relaxation energies by 1.5% of their mean and the barriers by 5% of theirs. In narrower gaps those were 1.3%, 7% and 27%, the last mostly in a few cases. Cross-sections typically moved under twofold, but at worst by over 10⁵ (in Ge). By the later, fuller set of those repeats, about one in nine distances between the minima, and one in seven Huang–Rhys factors, moved by 10% or more. Searching 26 crossings in all coordinates changed their barriers by about 20% of their mean, and lowered 5 by over 0.1 eV. In a small cell, VASP's HSE06 repeated 172 sums of the two relaxation energies to 0.3% of their mean in the wider gaps, and to 0.5% in the narrower. In one more it ended in another electronic state, and was 55% higher. A barrier that rests on an extended curve is rough. Searching 61 defects again, with three times the random moves, found a lower state at 7 of their 183 stable charges (4%).", "definitions": "Q is the mass-weighted distance along the straight line from the higher charge's minimum (x = 0) to the lower's (x = 1). A charge's relaxation energy is its energy at the other's structure above its own minimum. Its phonon energy is from the cell's curvature along Q about that minimum, and its Huang–Rhys factor counts the phonons in its relaxation. A barrier on the curves is the least classical energy at which the two states meet, with the carrier at its band's edge. Tunnelling or a crossing off the line can make a real activation energy far lower, and a repulsive centre's field adds to it. Marcus's is (released − λ)²/4λ, for the mean relaxation energy λ, where the two are within twofold. A capture is inverted if it releases more than the final charge's relaxation energy. Light's energies are vertical ones, between the level and that band's edge. They're given where they lie in the gap and both charges keep the carrier on the defect, and don't show that it glows. A width is at half height, for a Gaussian. It takes one vibration along the line for all those in the cell, and so is narrower than they would give wherever soft and stiff ones both take part. A cross-section is for direct capture by many phonons alone, into one final structure, and is the coefficient over √(3kT/m), with the density-of-states mass. It leaves out capture through excited or hydrogen-like states, other vibrations, Auger capture and light, so a real one can be far larger. The carrier is taken to be in its band, though many oxides trap holes by themselves. A host's atom between the sites, with an empty site beside it, has sometimes just swung aside by about 1 Å, with its bonds whole. A small v is a vacancy.", "notes_with_values_in_HSE06_unless_they_name_another_method": ["Some of these results are doubtful; see the notes after them."], "band_gap_eV": {"HSE06": 2.54, "DD-r²SCAN": 3.35, "HISS": 3.46, "r²SCAN": 1.26}, "level_above_valence_band_eV": {"HSE06": 1.21, "DD-r²SCAN": 1.74, "HISS": 1.85, "r²SCAN": 0.23}, "distance_between_the_minima_u½Å": {"HSE06": 4.64, "DD-r²SCAN": 4.85, "HISS": 4.88, "r²SCAN": 4.64}, "longest_move_of_an_atom_Å": {"HSE06": 0.31, "DD-r²SCAN": 0.33, "HISS": 0.33, "r²SCAN": 0.31}, "part_of_each_relaxation_energy_from_ions_beyond_the_cell_eV": 0.21, "states": [{"charge": 3, "net_spin_μB": 1, "structure_in_HSE06": "One Si lies 0.93 Å from a 4-fold site of Zn, with 4 O at 1.64 to 1.69 Å. A 4-fold site of O is empty, 2.90 Å from the Si. Of the host's other atoms, these have drawn apart: O–Zn from 1.98 to 3.06 Å.", "relaxation_energy_eV": {"HSE06": 1.02, "DD-r²SCAN": 1.12, "HISS": 1.23, "r²SCAN": 0.8}, "phonon_energy_meV": {"HSE06": 16, "DD-r²SCAN": 16, "HISS": 17, "r²SCAN": 13}, "Huang_Rhys_factor": {"HSE06": 55.0, "DD-r²SCAN": 60.0, "HISS": 64.0, "r²SCAN": 48.0}}, {"charge": 2, "net_spin_μB": 0, "structure_in_HSE06": "One Si lies 0.95 Å from a 4-fold site of Zn, with 4 O at 1.64 to 1.70 Å and 1 Zn at 2.76 Å. A 4-fold site of O is empty, 2.93 Å from the Si. Of the host's other atoms, these have drawn together: Zn–Zn from 3.24 to 2.71 Å, Zn–Zn from 3.24 to 2.71 Å and Zn–Zn from 3.24 to 2.70 Å. Of the host's other atoms, these have drawn apart: O–Zn from 1.98 to 3.04 Å.", "relaxation_energy_eV": {"HSE06": 0.93, "DD-r²SCAN": 0.99, "HISS": 1.08, "r²SCAN": 0.82}, "phonon_energy_meV": {"HSE06": 22, "DD-r²SCAN": 22, "HISS": 22, "r²SCAN": 21}, "Huang_Rhys_factor": {"HSE06": 36.0, "DD-r²SCAN": 39.0, "HISS": 42.0, "r²SCAN": 32.0}}], "electron_capture": {"reaction": "Si_Zn–v_O(+3) + e⁻ → Si_Zn–v_O(+2)", "centre": "attractive", "energy_released_eV": {"HSE06": 1.33, "DD-r²SCAN": 1.61, "HISS": 1.61, "r²SCAN": 1.03}, "barrier_rests_on_an_extended_curve_in": "HSE06, DD-r²SCAN, HISS and r²SCAN", "barrier_on_the_curves_eV": {"HSE06": 0.07, "r²SCAN": 0.02}, "Marcus's_barrier_eV": {"HSE06": 0.03, "DD-r²SCAN": 0.07, "HISS": 0.04, "r²SCAN": 0.01}, "emitted_light_eV": {"HSE06": 0.4, "DD-r²SCAN": 0.61, "HISS": 0.53, "r²SCAN": 0.21}, "its_width_at_0_K_eV": {"DD-r²SCAN": 0.34, "HISS": 0.35}, "absorbed_light_that_frees_the_carrier_eV": {"HSE06": 2.36, "DD-r²SCAN": 2.73, "HISS": 2.84}, "doubts_on_the_cross_section": "A value over 1.7e-13 cm² passes what s-wave scattering allows at 300 K, so it only shows that the capture is very fast.", "direct_multiphonon_cross_section_at_300_K_cm²": {"HSE06": 3.1e-12, "DD-r²SCAN": 4.1e-13, "HISS": 1.2e-12, "r²SCAN": 1.1e-11}, "its_range_among_the_hybrids_in_decades": 0.9, "in_HSE06": {"coupling_eV_per_u½Å": 0.14, "coupling_taken_at": "Si_Zn–v_O(+2)", "Sommerfeld_factor_at_300_K": 27.0, "coefficient_at_300_K_cm³_per_s": 7.3e-05, "cross_section_cm²": {"150 K": 3e-12, "450 K": 3.2e-12}, "its_activation_energy_near_300_K_eV": 0.0}}, "hole_capture": {"reaction": "Si_Zn–v_O(+2) + h⁺ → Si_Zn–v_O(+3)", "centre": "repulsive", "energy_released_eV": {"HSE06": 1.21, "DD-r²SCAN": 1.74, "HISS": 1.85, "r²SCAN": 0.23}, "barrier_on_the_curves_eV": {"HSE06": 0.01}, "Marcus's_barrier_eV": {"HSE06": 0.01, "DD-r²SCAN": 0.11, "HISS": 0.11, "r²SCAN": 0.11}, "emitted_light_eV": {"HSE06": 0.19, "DD-r²SCAN": 0.62, "HISS": 0.62}, "its_width_at_0_K_eV": {"DD-r²SCAN": 0.42, "HISS": 0.44}, "absorbed_light_that_frees_the_carrier_eV": {"HSE06": 2.14, "DD-r²SCAN": 2.74, "HISS": 2.93, "r²SCAN": 1.05}, "no_cross_section": "No usable electron–phonon coupling was obtained."}, "agreement_between_methods": {"the_level_lies": {"in the gap's lower half": "HSE06 and r²SCAN", "in the gap's upper half": "DD-r²SCAN and HISS"}, "the_lower_barrier_on_the_curves_is": {"the hole's": "HSE06", "neither, within 0.05 eV or both too high": "DD-r²SCAN and HISS", "the electron's": "r²SCAN"}, "the_electron's_capture_is": {"inverted": "HSE06, DD-r²SCAN, HISS and r²SCAN"}, "the_hole's_capture_is": {"inverted": "HSE06, DD-r²SCAN and HISS", "not inverted": "r²SCAN"}, "range_of_λ_among_the_hybrids_as_percent_of_its_mean": 17}, "atoms_in_HSE06": {"orbital_that_takes_the_carrier": "By Löwdin's projections at x = 0.5 and one k-point, which can make like atoms differ, it has 18% on Zn3 (mostly s), 18% on Zn2 (mostly s) and 18% on Zn1 (mostly s), and 8% on the half of the atoms that is furthest from the defect.", "bonds_and_near_distances_that_change_most_Å_from_+3_to_+2": ["Zn3–Zn1 3.238 → 2.714", "Zn3–Zn2 3.238 → 2.714", "Zn2–Zn1 3.214 → 2.704", "Zn3–Si1 4.062 → 3.882", "Zn2–Si1 4.047 → 3.871", "Zn1–Si1 4.046 → 3.870", "Zn2–O6 1.937 → 2.025", "Zn3–O7 1.938 → 2.025", "Zn1–O5 1.937 → 2.024"], "shortest_distances_between_a_vacancy's_neighbours_Å": ["Zn–Zn 3.21 → 2.70 (3.24 in the perfect crystal)", "Zn–Zn 3.24 → 2.71 (3.24 in the perfect crystal)", "Zn–Zn 3.24 → 2.71 (3.24 in the perfect crystal)", "Zn–Si 4.05 → 3.87 (3.21 in the perfect crystal)", "Zn–Si 4.05 → 3.87 (3.21 in the perfect crystal)", "Zn–Si 4.06 → 3.88 (3.21 in the perfect crystal)"], "columns": "atom | place at x = 0, in Å from the defect's middle | move to x = 1, in Å | moments at x = 0 and 1, in μB | Bader charges likewise", "nearest_atoms": ["Si1 | 0.00 0.00 -1.45 | 0.00 0.00 -0.02 | 0.02 0.00 | 3.27 3.27", "O1 | 0.00 1.60 -1.10 | 0.00 0.00 -0.04 | 0.01 0.00 | -1.54 -1.54", "O2 | -1.39 -0.80 -1.11 | 0.00 0.00 -0.04 | 0.01 0.00 | -1.54 -1.54", "O3 | 1.39 -0.80 -1.11 | 0.00 0.00 -0.04 | 0.01 0.00 | -1.54 -1.54", "O4 | 0.00 0.00 -3.15 | 0.00 0.00 -0.02 | 0.00 0.00 | -1.50 -1.50", "Zn1 | -1.61 -0.94 2.14 | 0.26 0.15 -0.07 | 0.19 0.00 | 1.09 0.92", "Zn2 | 1.61 -0.94 2.14 | -0.26 0.15 -0.07 | 0.19 0.00 | 1.09 0.92", "Zn3 | 0.00 1.88 2.15 | 0.00 -0.30 -0.07 | 0.19 0.00 | 1.09 0.92", "O5 | -1.61 -0.94 4.08 | 0.00 0.00 -0.01 | 0.03 0.00 | -1.29 -1.30", "O6 | 1.61 -0.94 4.08 | 0.00 0.00 -0.01 | 0.04 0.00 | -1.29 -1.30", "O7 | 0.00 1.87 4.09 | 0.00 0.00 -0.01 | 0.03 0.00 | -1.29 -1.30"]}, "curves_in_HSE06": {"columns": "x | Q in u½Å | the cell's energy in eV above its own minimum, of Si_Zn–v_O(+3) | of Si_Zn–v_O(+2). Brackets mark a point that the curve leaves out, as one charge's electrons are changing their state there or before it, and a dash one that wasn't obtained.", "points": ["-3.07 | -14.25 | 2.682 | –", "-2.11 | -9.79 | 0.936 | –", "-1.15 | -5.34 | 0.356 | (1.431)", "-0.45 | -2.07 | 0.102 | (1.096)", "0.00 | 0.00 | 0.000 | 0.722", "0.25 | 1.16 | 0.042 | 0.476", "0.50 | 2.32 | 0.181 | 0.244", "0.75 | 3.48 | 0.433 | 0.069", "1.00 | 4.64 | 0.816 | 0.000", "1.37 | 6.34 | 1.656 | 0.201", "1.62 | 7.50 | (2.455) | 0.644", "1.87 | 8.65 | (3.391) | 1.454", "2.09 | 9.71 | – | 2.670"]}, "host_crystal": {"primitive_cell_Å": ["3.2354 0.0000 0.0000", "-1.6177 2.8020 0.0000", "0.0000 0.0000 5.2115"], "supercell_matrix": [[2, 4, -1], [1, -3, -1], [-4, -3, -1]], "nearest_image_Å": 12.4, "means_over_directions_in_r²SCAN": {"optical_permittivity": 4.36, "static_permittivity": 9.08, "mean_longitudinal_optical_phonon_meV": 70}, "masses_of_one_band_and_valley_in_HSE06": {"electron": {"density_of_states": 0.25, "harmonic_mean": 0.25}, "hole": {"density_of_states": 1.7, "harmonic_mean": 0.7}}}, "notes_on_the_results": {"notes_with_values_in_HSE06_unless_they_name_another_method": ["Si_Zn–v_O(+3) is never the lowest charge (a negative U), by at least 0.20 eV: +4 and +2 are equal at 1.41 eV from the valence band's edge.", "In the search for starts this pair at +3 and +2 lay above its separated parts at every Fermi level, so there it isn't bound, and would last only while they can't move."]}, "run_times": ["HSE06 relaxation and search for lower electronic states in our DFT code, 3 runs (139 atoms): 17 to 22 s each on one H100.", "HSE06 in our DFT code: both charges' relaxations, the points of both curves, and the searches for lower electronic states (139 atoms): 133 s on one H100.", "HSE06 relaxation of the perfect supercell, and band edges in the primitive cell, in our DFT code (140 atoms): 13 s on one H200.", "HSE06 electron–phonon couplings with the band edges in our DFT code (139 atoms): 105 s on one H100.", "DD-r²SCAN in our DFT code: both charges' relaxations, the points of both curves, and the searches for lower electronic states (139 atoms): 166 s on one H100.", "DD-r²SCAN relaxation of the perfect supercell, and band edges in the primitive cell, in our DFT code (140 atoms): 17 s on one H200.", "HISS in our DFT code: both charges' relaxations, the points of both curves, and the searches for lower electronic states (139 atoms): 179 s on one H100.", "HISS relaxation of the perfect supercell, and band edges in the primitive cell, in our DFT code (140 atoms): 26 s on one H200.", "r²SCAN in our DFT code: both charges' relaxations, the points of both curves, and the searches for lower electronic states (139 atoms): 552 s on 32 vCPUs (AMD EPYC 9755).", "r²SCAN relaxation of the perfect supercell, and band edges in the primitive cell, in our DFT code (140 atoms): 12 s on 32 vCPUs (AMD EPYC)."]}